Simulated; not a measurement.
{"series": "PtF3*, on the clean faces of conductors", "what_changes": "the face", "about": "These values are gathered from the members' own records, and the series may have further members that aren't given here. A pair of members is compared in the methods that have both. The methods disagree on it if two put it in opposite orders, each by more than any stated margin, and it's otherwise too close to tell if one is within that margin. Signs are counted likewise. A percentage is null where the mean size is within the margin. Agreement between methods doesn't show that they're right.", "quantities": [{"quantity": "the energy of PtF3(g) → PtF3*, in eV", "methods_and_checks": ["Plane-wave PAW DFT. rev-vdW-DF2 made the structures and vibrations, from starts that learned potentials proposed, and r²SCAN+rVV10, optB88-vdW and RPBE are single points on those structures. optB88-vdW is close kin to rev-vdW-DF2, so their agreement shows little, and RPBE has no dispersion, so it binds large fragments too weakly. A star marks what is adsorbed. Each fragment is alone in its cell on a clean face, where a film that grows is crowded and rough. Energies are electronic, with no zero-point energy unless they say so. Against 9 binding energies of H, O and small molecules on Ru, Rh and Ir, derived from measurements, the mean absolute error was 0.33 eV (29% of the mean size) in rev-vdW-DF2, 0.49 (43%) in r²SCAN+rVV10, 0.33 (29%) in optB88-vdW and 0.29 (25%) in RPBE. In rev-vdW-DF2, all of them were too strong. RPBE's error is mostly that of NH₃ and two alkanes, which it binds too weakly or not at all. In rev-vdW-DF2, 7 differences between them of over 0.2 eV (0.61 on average) were 25% off, and 100% had the right sign. So rev-vdW-DF2 missed our pass mark (0.2 eV and 25%, with differences under 50% off and 85% right in sign). Trends between faces are barely tested. No measured case had a halogen, a precursor or a large ligand, or was on Mo or a compound. In all 26 whole reactions that were checked against tabulated enthalpies (of metal halides, carbonyls and RuO₄), all four methods put the way from the gaseous precursor to the film too far uphill, by a mean 1.6 to 1.9 eV a molecule (47% to 57% of the mean size). Their spread doesn't show this error, and how it's shared among the steps is unknown."], "members": [{"member": "Pt(111)", "rev-vdW-DF2": -3.49, "r²SCAN+rVV10": -4.02, "optB88-vdW": -3.51, "RPBE": -2.32}, {"member": "PtSi(011)", "note": "In DFT 1 of its 5 starts didn't stay whole, and the lowest of those became PtF2* + F*, so this minimum may be a high and short-lived one, whose energy is no guide to how strongly the face binds it.", "rev-vdW-DF2": -5.25, "r²SCAN+rVV10": -5.74, "optB88-vdW": -5.31, "RPBE": -4.35}], "agreement": {"margin": 0.05, "all methods but RPBE": {"on_each_member's_sign": {"agree": 2, "disagree": 0}, "on_each_pair's_order": {"agree": 1, "disagree": 0}}, "all methods": {"on_each_member's_sign": {"agree": 2, "disagree": 0}, "on_each_pair's_order": {"agree": 1, "disagree": 0}}, "r²SCAN+rVV10 against rev-vdW-DF2": {"on_each_member's_sign": {"agree": 2, "disagree": 0}, "on_each_pair's_order": {"agree": 1, "disagree": 0}, "mean_difference": -0.51, "mean_absolute_difference_as_percent_of_the_mean_size": 11.7, "mean_absolute_difference_in_changes_between_members_as_percent_of_their_mean_size": 2.3}, "optB88-vdW against rev-vdW-DF2": {"on_each_member's_sign": {"agree": 2, "disagree": 0}, "on_each_pair's_order": {"agree": 1, "disagree": 0}, "mean_difference": -0.04, "mean_absolute_difference_as_percent_of_the_mean_size": 0.9, "mean_absolute_difference_in_changes_between_members_as_percent_of_their_mean_size": 2.3}, "RPBE against rev-vdW-DF2": {"on_each_member's_sign": {"agree": 2, "disagree": 0}, "on_each_pair's_order": {"agree": 1, "disagree": 0}, "mean_difference": 1.04, "mean_absolute_difference_as_percent_of_the_mean_size": 23.7, "mean_absolute_difference_in_changes_between_members_as_percent_of_their_mean_size": 15.3}}}]}